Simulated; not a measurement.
{"formula": "NaLi3(NH2)4", "space_group": "I-4", "property": "Raman spectrum", "method": {"name": "harmonic modes at Γ, from force constants, Born charges and Raman tensors by perturbation theory in r²SCAN, with Placzek's formula for a powder's areas at 532 nm and 300 K, off resonance", "program": "The DFT code, with our own scripts for the modes, their symmetries and their areas", "known_error": "In our tests on 40 insulators, half of 110 measured Raman lines were met within 1.4%, and nine in ten within 7%; the line of largest area was the one that is measured strongest in 8 of 10 crystals (whose spectra we took from memory), and no efficiency was set against a measured one."}, "notes": ["Strongest means of largest area. Widths aren't calculated, and a narrow line may stand taller.", "Only a few kinds of bond are examined in naming a mode's motion, so it may also stretch others.", "Polar modes are given at their transverse frequencies, with only the Raman area that is scattered within about 15 cm⁻¹ of those. Their longitudinal and oblique waves scatter at other frequencies, and are left out of the lines, the total and the shares.", "Stability away from Γ wasn't calculated.", "The remaining notes are on the crystal's structure and ground state.", "The gap in r²SCAN is typically 20 to 30% too narrow, by our tests."], "structure": {"cell": {"a": 4.993, "c": 11.474}, "sites": [["Na", "2a", 0, 0, 0], ["Li", "2c", 0, 0.5, 0.25], ["Li", "4e", 0, 0, 0.2386], ["N", "8g", 0.2322, 0.2584, 0.3519], ["H", "8g", 0.0771, 0.6767, 0.6383], ["H", "8g", 0.0958, 0.2566, 0.4184]], "relaxed_in": "r²SCAN", "starting_structure": "a calculated one from the Materials Project"}, "values": {"lines_allowed_by_symmetry": 33, "strongest_line_cm-1": 3404, "strongest_line_percent_of_area": 32, "strongest_line_efficiency_1e-9_per_cm_per_sr": 160, "total_efficiency_1e-9_per_cm_per_sr": 490, "lines": [{"frequency_cm-1": 85, "symmetry": "E", "area_percent_of_strongest": 28, "kinetic_energy_and_motion": "H 43%, N 34%"}, {"frequency_cm-1": 166, "symmetry": "E", "area_percent_of_strongest": 9, "kinetic_energy_and_motion": "Na 54%, N 17%"}, {"frequency_cm-1": 190, "symmetry": "B", "area_percent_of_strongest": 5, "kinetic_energy_and_motion": "N 52%, H 27%, Li 16%; shifts NH₂ groups"}, {"frequency_cm-1": 220, "symmetry": "A", "area_percent_of_strongest": 2, "kinetic_energy_and_motion": "N 73%, H 26%; shifts NH₂ groups"}, {"frequency_cm-1": 242, "symmetry": "B", "area_percent_of_strongest": "<1", "kinetic_energy_and_motion": "Na 62%, N 32%"}, {"frequency_cm-1": 269, "symmetry": "E", "area_percent_of_strongest": "<1", "kinetic_energy_and_motion": "N 52%, H 40%"}, {"frequency_cm-1": 284, "symmetry": "A", "area_percent_of_strongest": 8, "kinetic_energy_and_motion": "N 71%, Li 15%; shifts NH₂ groups"}, {"frequency_cm-1": 287, "symmetry": "E", "area_percent_of_strongest": 4, "kinetic_energy_and_motion": "N 73%, Li 16%; shifts NH₂ groups"}, {"frequency_cm-1": 319, "symmetry": "B", "area_percent_of_strongest": 2, "kinetic_energy_and_motion": "H 53%, N 34%; turns NH₂ groups"}, {"frequency_cm-1": 323, "symmetry": "E", "area_percent_of_strongest": 5, "kinetic_energy_and_motion": "Li 63%, H 21%, N 16%"}, {"frequency_cm-1": 338, "symmetry": "A", "area_percent_of_strongest": "<1", "kinetic_energy_and_motion": "N 87%; shifts NH₂ groups"}, {"frequency_cm-1": 349, "symmetry": "B", "area_percent_of_strongest": "<1", "kinetic_energy_and_motion": "N 86%; shifts NH₂ groups"}, {"frequency_cm-1": 366, "symmetry": "A", "area_percent_of_strongest": 6, "kinetic_energy_and_motion": "Li 70%, N 19%"}, {"frequency_cm-1": 381, "symmetry": "E", "area_percent_of_strongest": 3, "kinetic_energy_and_motion": "Li 52%, N 29%, H 19%"}, {"frequency_cm-1": 393, "symmetry": "B", "area_percent_of_strongest": 4, "kinetic_energy_and_motion": "Li 78%"}, {"frequency_cm-1": 422, "symmetry": "A", "area_percent_of_strongest": 4, "kinetic_energy_and_motion": "H 80%, N 15%; turns NH₂ groups"}, {"frequency_cm-1": 472, "symmetry": "B", "area_percent_of_strongest": "<1", "kinetic_energy_and_motion": "Li 46%, H 37%, N 16%"}, {"frequency_cm-1": 507, "symmetry": "E", "area_percent_of_strongest": 13, "kinetic_energy_and_motion": "Li 66%, H 30%"}, {"frequency_cm-1": 538, "symmetry": "A", "area_percent_of_strongest": 16, "kinetic_energy_and_motion": "H 92%; turns NH₂ groups"}, {"frequency_cm-1": 555, "symmetry": "E", "area_percent_of_strongest": 6, "kinetic_energy_and_motion": "H 79%, Li 18%; turns NH₂ groups"}, {"frequency_cm-1": 597, "symmetry": "B", "area_percent_of_strongest": 12, "kinetic_energy_and_motion": "H 96%; turns NH₂ groups"}, {"frequency_cm-1": 669, "symmetry": "E", "area_percent_of_strongest": 2, "kinetic_energy_and_motion": "H 64%, Li 35%; turns NH₂ groups"}, {"frequency_cm-1": 689, "symmetry": "A", "area_percent_of_strongest": 10, "kinetic_energy_and_motion": "H 85%; turns NH₂ groups"}, {"frequency_cm-1": 719, "symmetry": "B", "area_percent_of_strongest": "<1", "kinetic_energy_and_motion": "H 71%, Li 23%; turns NH₂ groups"}, {"frequency_cm-1": 1517, "symmetry": "E", "area_percent_of_strongest": "<1", "kinetic_energy_and_motion": "H 92%; bends NH₂ groups"}, {"frequency_cm-1": 1568, "symmetry": "B", "area_percent_of_strongest": "<1", "kinetic_energy_and_motion": "H 92%; bends NH₂ groups"}, {"frequency_cm-1": 1588, "symmetry": "A", "area_percent_of_strongest": "<1", "kinetic_energy_and_motion": "H 92%; bends NH₂ groups"}, {"frequency_cm-1": 3400, "symmetry": "E", "area_percent_of_strongest": 19, "kinetic_energy_and_motion": "H 95%; stretches N–H symmetrically"}, {"frequency_cm-1": 3404, "symmetry": "A", "area_percent_of_strongest": 100, "kinetic_energy_and_motion": "H 95%; stretches N–H symmetrically"}, {"frequency_cm-1": 3405, "symmetry": "B", "area_percent_of_strongest": 5, "kinetic_energy_and_motion": "H 95%; stretches N–H symmetrically"}, {"frequency_cm-1": 3479, "symmetry": "E", "area_percent_of_strongest": 8, "kinetic_energy_and_motion": "H 92%; stretches N–H antisymmetrically"}, {"frequency_cm-1": 3486, "symmetry": "B", "area_percent_of_strongest": 20, "kinetic_energy_and_motion": "H 92%; stretches N–H antisymmetrically"}, {"frequency_cm-1": 3488, "symmetry": "A", "area_percent_of_strongest": 19, "kinetic_energy_and_motion": "H 93%; stretches N–H antisymmetrically"}], "optical_modes_by_where_symmetry_allows_them": {"Raman": "10A", "Raman and infrared": "11B + 12E"}, "mean_electronic_permittivity": 2.48}, "ground_state": {"method": "r²SCAN", "program": "dft", "energy_above_hull_meV_per_atom": 0, "magnetic_order": "none"}, "notes_on_the_results": {"notes": ["In the vibration at 3404 cm⁻¹, with the largest move of an atom taken as 0.1 Å, the first-order changes of length include +0.06 to +0.11 Å for N–H (1.02 Å long).", "For the three strongest lines, the sites with at least 15% of the kinetic energy are: H2 (72%) and H1 (23%) in the A line at 3404 cm⁻¹; N (34%), H1 (27%) and H2 (16%) in the E line at 85 cm⁻¹; H1 (71%) and H2 (22%) in the B line at 3486 cm⁻¹. An element's sites are numbered in the structure's order."]}, "run_times": {"this_property": ["r²SCAN DFPT Γ-point phonons, permittivity and Born charges with their ground state (16 atoms, 75 k-points, further k-points of its own for the field's response): 18 s on 16 vCPUs (AMD EPYC).", "r²SCAN DFPT Raman tensors and χ⁽²⁾ with their ground state (16 atoms, 4×4×4 k-mesh, further k-points of its own for the field's response): 19 s on 16 vCPUs (Intel Xeon).", "Together these used 9.9 vCPU-minutes."]}}